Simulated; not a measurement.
{"formula": "Ca2AgAu3Ga4", "space_group": "P-4m2", "property": "orbital make-up of the electronic states", "method": {"name": "r²SCAN, with Löwdin's projections of the states", "program": "our DFT code", "known_error": "In our tests on 61 crystals, our DFT code and VASP agreed within 0.05 eV on a centre and 1 point on a share nine times in ten, but another choice of orbitals often changes a share by 10 to 60% of itself, and typically moves a centre by 0.1 eV, or by 0.3 for an early metal's d and 0.7 for a metal's p."}, "notes": ["Our DFT code projects the states on free atoms' orbitals, made orthogonal by Löwdin's method, and our own script averages over energy, so counts and shares are approximate.", "A shell's centre is the mean energy of the middle 80% of its filled states, over all its element's atoms, and its marks are the means around their 10% and 90% points. Its count includes its share of the bonds, so a formally empty shell has one too.", "Energies are from the Fermi level, and states are counted down to −12 eV, or −17 for Ga 4s and Ga 4p. A shell may have gaps between its marks, so its centre is a mean and needn't be a level. Weight in a distant band can pull a mark far out, and the centre too.", "Densities of states are of both spins, and are converged to about 5%, except beside narrow peaks and in dips. Those at the Fermi level are averaged over about 0.1 eV, so beside a steep edge they take in its tail.", "The rest of the states lies in shells that aren't named, such as most elements' outer s, or in no orbital, as between the atoms. Most metals' empty p shells aren't projected on, so their neighbours' counts and shares take in part of that weight.", "The empty d shell of Ca is projected on for the shares, and not for the counts.", "The d shell of Ca is wide enough to take in part of the neighbours' states, so its weight at the Fermi level can be too high.", "These states are calculated without spin–orbit coupling, which would split Au 5d."], "structure": {"cell": {"a": 4.332, "c": 10.785}, "sites": [["Ca", "2g", 0, 0.5, 0.2524], ["Ag", "1a", 0, 0, 0], ["Au", "1b", 0.5, 0.5, 0], ["Au", "2g", 0, 0.5, 0.6343], ["Ga", "1c", 0.5, 0.5, 0.5], ["Ga", "1d", 0, 0, 0.5], ["Ga", "2g", 0, 0.5, 0.8669]], "relaxed_in": "r²SCAN", "starting_structure": "a calculated one from the Alexandria database"}, "values": {"filled_shells": {"Ag 4d": {"electrons_per_atom": 9.7, "centre_eV": -5.34, "lower_mark_eV": -6.4, "upper_mark_eV": -4.2}, "Au 5d": {"electrons_per_atom": 9.6, "centre_eV": -5.26, "lower_mark_eV": -6.4, "upper_mark_eV": -4.0}, "Ga 4s": {"electrons_per_atom": 1.4, "centre_eV": -6.5, "lower_mark_eV": -9.2, "upper_mark_eV": -1.6}, "Ga 4p": {"electrons_per_atom": 2.6, "centre_eV": -3.07, "lower_mark_eV": -6.9, "upper_mark_eV": -0.4}}, "states_at_the_fermi_level_per_eV_per_atom": 0.39, "mean_states_per_eV_per_atom_in_ranges_from_the_fermi_level": {"−1.5 to 0 eV": 0.39, "−0.3 to 0 eV": 0.41, "0 to 0.3 eV": 0.4, "0 to 1.5 eV": 0.35}, "shares_at_the_fermi_level_percent": {"Ga 4p": 54, "Ca 3d": 21, "Au 5d": 8, "Ga 4s": 5, "Ag 4d": 2, "the rest": 11}, "states_at_the_fermi_level_per_eV_per_atom_of_its_element": {"Ca 3d": 0.41, "Ag 4d": 0.072, "Au 5d": 0.1, "Ga 4s": 0.046, "Ga 4p": 0.53}}, "ground_state": {"method": "r²SCAN", "program": "our DFT code", "energy_above_hull_meV_per_atom": 15, "magnetic_order": "none"}, "notes_on_the_results": {"notes": ["Within 1.5 eV of the Fermi level the density of states, per eV and atom and averaged over about 0.1 eV, is highest (0.48) at −0.50 eV. Within 1.5 eV of the Fermi level it is lowest (0.28) at +1.20 eV."]}, "run_times": {"this_property": ["Our DFT code, r²SCAN single point with density of states, 2 runs (10 atoms, 256 k-points, 1,350-point k-mesh for the density of states): 31 to 32 s each on 16 vCPUs (AMD EPYC).", "Of these, the runs added for the analysis of the shells (methods run: r²SCAN) used 8.3 vCPU-minutes.", "Of these, the runs added for the analysis of the Fermi level (methods run: r²SCAN) used 8.5 vCPU-minutes.", "A calculation may also rest on runs that weren't added for it."]}}